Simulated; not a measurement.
{"formula": "V4InAl", "space_group": "P4/mmm", "property": "Bader charges", "method": {"name": "r²SCAN, with Bader's analysis of the density", "program": "our DFT code", "known_error": "In our tests on over 100 crystals, our DFT code's and VASP's mean charges of an element differed by 0.01 e in the median, and by about 0.3 e at most, in perchlorates, where our DFT code's match a calculation with all the electrons."}, "notes": ["A Bader charge is not an oxidation state: in a salt it's usually smaller, and in an alloy it also counts how the atoms share the space.", "Our own script averages the atoms' charges, and gives any maximum of the density on a bond between two like atoms of a non-metal or metalloid to those atoms.", "Electrons between the atoms, as in an electride, count as an atom's unless the density has a maximum there.", "The remaining notes are on the crystal's structure and ground state.", "r²SCAN can give a metal moments that are too large, or that the real one lacks, and can choose the wrong order."], "values": {"mean_charges_e": {"V": 0.15, "In": -0.57, "Al": -0.04}, "mean_basin_volumes_Å3": {"V": 13.8, "In": 21.4, "Al": 14.8}}, "structure": {"cell": {"a": 3.183, "c": 9.036}, "sites": [["V", "2g", 0, 0, 0.3304], ["V", "2h", 0.5, 0.5, 0.1986], ["In", "1a", 0, 0, 0], ["Al", "1d", 0.5, 0.5, 0.5]], "relaxed_in": "r²SCAN", "starting_structure": "a calculated one from the Open Quantum Materials Database"}, "ground_state": {"method": "r²SCAN", "program": "our DFT code", "energy_above_hull_meV_per_atom": 86, "magnetic_order": "antiferromagnetic"}, "run_times": {"this_property": ["Our DFT code, r²SCAN single point with Bader charges (6 atoms, 968 k-points, spin-polarised): 47 s on 4 vCPUs (AMD EPYC)."]}}